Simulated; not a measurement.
{"formula": "Sc8Co2In", "space_group": "C2/m", "property": "electric field gradients and quadrupole couplings", "method": {"name": "r²SCAN", "program": "dft", "known_error": "In our tests on 74 crystals, none a known magnet or with a U, 83 quadrupole couplings lay typically 10% from the measured ones, but small ones can be far off, and in four salts with nearly degenerate d orbitals Fe's Mössbauer splittings were mostly 1.6 to 3 times too large."}, "notes": ["The gradients are for atoms at rest. Vzz is the tensor's principal value of largest size. A coupling is the size of eQVzz/h, for the isotope's tabulated quadrupole moment Q (Stone, IAEA, INDC(NDS)-0833, 2021). A site's number counts its element's sites in the structure's order.", "Spin–orbit coupling is left out, which can move the gradients at and beside In. In our tests it moved some heavy elements' by next to nothing, and Bi's in Bi₂Se₃ by over half.", "The gradients are those of the magnetic state, whose order, uneven filling of the orbitals or slight distortion can give a site a gradient or an asymmetry that the structure's symmetry forbids. Where it makes a site's atoms differ, the largest is given. An NQR line leaves out the hyperfine field of that order, which would split it.", "The remaining notes are on the crystal's structure and ground state.", "r²SCAN puts the magnetic metals Cr, Fe and Co too low in energy beside many of their compounds, so one that has been made can seem unstable, most of all where that element is among its competing phases.", "r²SCAN can give a metal moments that are too large, or that the real one lacks, and can choose the wrong order."], "caution": "Some of these results are doubtful; see the notes after them.", "structure": {"cell": {"a": 8.223, "b": 12.329, "c": 4.794, "beta": 102.94}, "sites": [["Sc", "4g", 0, 0.2523, 0], ["Sc", "4i", 0.3855, 0, 0.199], ["Sc", "8j", 0.1956, 0.1327, 0.5742], ["Co", "4h", 0, 0.3122, 0.5], ["In", "2a", 0, 0, 0]], "relaxed_in": "r²SCAN", "starting_structure": "a calculated one from the Alexandria database"}, "values": {"sites": {"Sc1": {"Vzz_1e21_V_per_m2": 4.35, "asymmetry": 0.94, "isotope": "45Sc", "quadrupole_coupling_size_MHz": 23.2, "highest_NQR_line_MHz": 4.49}, "Sc2": {"Vzz_1e21_V_per_m2": 3.67, "asymmetry": 0.33, "isotope": "45Sc", "quadrupole_coupling_size_MHz": 19.5, "highest_NQR_line_MHz": 4.14}, "Sc3": {"Vzz_1e21_V_per_m2": -3.86, "asymmetry": 0.88, "isotope": "45Sc", "quadrupole_coupling_size_MHz": 20.6, "highest_NQR_line_MHz": 4.04}, "Co": {"Vzz_1e21_V_per_m2": 4.63, "asymmetry": 0.45, "isotope": "59Co", "quadrupole_coupling_size_MHz": 47.1, "highest_NQR_line_MHz": 9.87}, "In": {"Vzz_1e21_V_per_m2": 3.65, "asymmetry": 0.26, "Vzz_axis": "at 83° to its shortest bond (to Sc)", "isotope": "115In", "quadrupole_coupling_size_MHz": 68.2, "highest_NQR_line_MHz": 11.3}}}, "ground_state": {"method": "r²SCAN", "program": "dft", "energy_above_hull_meV_per_atom": 84, "magnetic_order": "antiferromagnetic"}, "notes_on_the_results": {"notes": ["By Löwdin's projections, In's p orbital along the axis of Vzz holds 1.05 electrons, and the two across it 1.09 each on average. These counts move charge from anions to cations, so they compare only between sites with like neighbours, and to about 0.03 electron. In our tests an imbalance of under 0.2 electron followed the gradient poorly.", "At Sc1, Sc2, Sc3 and Co, a coarser mesh of k-points may change the gradient by up to a quarter, or by 0.04 × 10²¹ V/m² where it is small.", "Where the asymmetry is near 1, Vzz's sign and axis say little."]}, "run_times": {"this_property": ["r²SCAN single point with electric field gradients, 2 runs (22 atoms, spin-polarised): 2.6 min (198 k-points) and 3.3 min (416 k-points) on 16 vCPUs (Intel Xeon).", "r²SCAN single point (22 atoms, 192 k-points, spin-polarised): 3.6 min on 16 vCPUs (Intel Xeon).", "Together these used 2.5 vCPU-hours."]}}